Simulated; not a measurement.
{"formula": "Mg2Co3Si", "space_group": "P6_3/mmc", "property": "magnetic moments under pressure", "method": {"name": "r²SCAN, from cells of slightly less and more volume with the shape and atoms relaxed, at 0 K", "program": "dft", "known_error": "In our tests of r²SCAN on three strongly magnetic metals, the net moment's fall with pressure was within 12% of the measured one in two of them, but three times too small in YFe₂, and in 29 crystals whose d ln m/d ln V was 1 or more, another meta-GGA found no magnetic order in half, and typically differed by a factor of two in the rest."}, "notes": ["The remaining notes are on the crystal's structure and ground state.", "r²SCAN can give a metal moments that are too large, or that the real one lacks, and can choose the wrong order."], "values": {"log_moment_slope_with_log_volume": 0.81, "hydrostatic_bulk_modulus_GPa": 125}, "structure": {"cell": {"a": 4.872, "c": 7.718}, "sites": [["Mg", "4f", "1/3", "2/3", 0.0643], ["Co", "6h", 0.8291, 0.6582, 0.25], ["Si", "2a", 0, 0, 0]], "relaxed_in": "r²SCAN", "starting_structure": "a calculated one from the Alexandria database"}, "ground_state": {"method": "r²SCAN", "program": "dft", "energy_above_hull_meV_per_atom": 0, "magnetic_order": "antiferromagnetic"}, "notes_on_the_results": {"notes": ["With 2% less and more volume (steps of 0.02 in ln V), and the shape and atoms relaxed, in the same magnetic order, the pressure changes by +2.54 and −2.44 GPa, which is a bulk modulus of 125 GPa. Each 1% of volume changes a by 0.30% and c by 0.40%.", "The integral of the spin density's size, which is 0.93 μB per atom, changes by −1.53% when squeezed and by +1.71% when stretched, so d ln m/d ln V is 0.81."]}, "run_times": {"this_property": ["r²SCAN relaxation in a fixed cell, 7 runs (12 atoms, 700 k-points, spin-polarised): from 59 s (3 steps) to 4.5 min (10 steps) on 16 vCPUs (Intel Xeon), summing to 14 min."]}}